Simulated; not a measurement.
{"material": "I4/mcm Zr₂Si(001) on Im-3m Nb(100)", "family": "joints between two conductors", "design": {"substrate": "Nb", "film": "Zr2Si", "fit": 1}, "method": "One abrupt interface between two stoichiometric slabs in vacuum, at 0 K, with the film strained to the substrate. Indices are on the axes of each space group's standard setting. Each crystal was relaxed beforehand in r²SCAN+rVV10 in VASP. The learned potential PET-MAD ranked its faces and endings, and with D3 chose the arrangement, and but for magnetic metals and some other magnets set the film's thinning and inner displacements and each slab's far face, which DFT holds as they are. r²SCAN+rVV10 in our DFT code (PAW, 480 eV, dipole correction) relaxed up to 6 Å on each side of the interface, and the same atoms of each slab alone, for up to three pairs of endings. The values are those of the pair with the highest work of separation less the cost of its two cuts, which is the potential's less what the bare slabs gain in DFT.", "check_against_measurements": {"summary": "The works were compared with published values for 30 pairs. The 6 pairs of solid elements, whose values rest on estimated surface energies, were 0.27 J/m² off (root mean square), but the 24 of a metal on a carbide, nitride or boride, mostly measured as liquid drops and then raised by 28% (the median by which the solid metals' calculated surface energies exceed their liquids' measured surface tensions), were 1.3 J/m² too high on average, and their differences hardly beat predicting none (1.15 against 1.26 J/m²). The work functions of 41 faces, nearly all of elements, were 0.31 eV off, and 0.11 eV too low on average. Works between other compounds, and the distance, are unchecked. About a fifth of the library was added after this comparison: most of its magnets, ordered alloys and semimetals, every crystal of over 24 atoms, and those with Pr, Nd or a noble gas.", "properties": {"work of separation": {"bar": "missed, with an error in a change of 1.18 J/m², against a bar of 0.45 and 1.44 for predicting no change", "least_change_taken_as_resolved": "1.45 J/m²"}, "contact potential": {"bar": "missed, with an error in a change of 0.41 eV, against a bar of 0.30 and 0.82 for predicting no change", "least_change_taken_as_resolved": "0.45 eV"}}}, "warnings": ["Nothing tests how far the two crystals would react in time, or whether this interface could be grown. Other faces, endings or oxygen contents can give very different values."], "substrate": {"formula": "Nb", "space_group": "Im-3m", "lattice_lengths_A": [3.294, 3.294, 3.294], "face": "(100)", "cells_in_the_ending": 1, "outer_planes_before_relaxing": "Nb, Nb at 1.6 Å", "bare_work_function_eV": 3.64}, "film": {"formula": "Zr2Si", "space_group": "I4/mcm", "lattice_lengths_A": [6.619, 6.619, 5.284], "face": "(001)", "cells_in_the_ending": 1, "outer_planes_before_relaxing": "Si₂, Zr₄ at 1.3 Å, Si₂ at 2.6 Å", "on_the_relaxed_bare_face": "each element's outermost atom lies at a depth of 0.0 Å for Si and 1.1 Å for Zr", "note": "The lattice lengths are the unstrained crystal's, and the bare levels the strained film's.", "bare_work_function_eV": 4.82}, "fit": "1 cell of Zr₂Si(001) on 4 of Nb(100), with [010] along [001], in 43.4 Å² and 58 atoms; the film is strained by −0.5% and −0.5% in the plane and +0.5% along its normal", "values": {"work_of_separation_J_per_m2": 4.79, "shortest_distance_across_A": 2.64, "contact_potential_eV": 1.18}, "standard_errors": {}, "definitions": {"work_of_separation_J_per_m2": "The energy to part the interface into two relaxed slabs, with the film still strained.", "shortest_distance_across_A": "The shortest distance between an atom of the substrate and one of the film.", "contact_potential_eV": "The film's work function less the substrate's, on the bare faces that join."}, "search": ["the learned potential PET-MAD, with D3's dispersion, relaxed 30 placings of 3 pairs of endings, and has a work of separation of 4.76 J/m² for this one", "Zr₂Si ends, before relaxing and in one cell of its face, in Si₂, Zr₄ at 1.3 Å, Si₂ at 2.6 Å"], "other_endings": ["in the same DFT with Zr₂Si ending in Zr₄, Si₂ at 1.3 Å, Zr₄ at 2.6 Å, which ranks 0.87 J/m² behind: contact potential +0.49 eV and work of separation 3.92 J/m², with a bare work function of 4.13 eV for Zr₂Si and Zr–Nb nearest across (its joined cell's furthest atom, of Zr, moved 0.40 Å)", "in the same DFT with Zr₂Si ending in Si, Zr₄ at 1.3 Å, Si₂ at 2.6 Å (the cut goes through a plane of Si₂, and leaves it partly filled, with Si), which ranks 0.99 J/m² behind: contact potential +0.68 eV and work of separation 3.75 J/m², with a bare work function of 4.32 eV for Zr₂Si and Si–Nb nearest across (its joined cell's furthest atom, of Nb, moved 0.47 Å)"], "bonding": "shortest distance across 2.64 Å (Si–Nb, the film's atom first); contacts within 1.17 times their covalent radii and 0.7 Å of both atoms' shortest: Si–Nb 23.0 per nm² at 2.64–2.82 Å, Zr–Nb 9.2 per nm² at 2.86 Å", "structure": {"cell_A": [[6.588, 0.0, 0.0], [0.0, 6.588, 0.0], [0.0, 0.0, 35.84]], "symbols": "Nb Nb Nb Nb Nb Nb Nb Nb Nb Nb Nb Nb Nb Nb Nb Nb Nb Nb Nb Nb Nb Nb Nb Nb Nb Nb Nb Nb Zr Zr Zr Zr Si Si Zr Zr Zr Zr Si Si Zr Zr Zr Zr Si Si Zr Zr Zr Zr Si Si Zr Zr Zr Zr Si Si", "substrate_atoms": 28, "positions_from_the_learned_potential_A": [[3.29, 6.58, 6.51], [1.65, 1.64, 7.98], [0.0, 0.0, 9.64], [1.65, 1.65, 11.3], [0.05, 0.05, 12.93], [1.66, 1.66, 14.51], [0.39, 0.37, 16.34], [3.29, 3.29, 6.51], [1.65, 4.94, 7.98], [0.0, 3.29, 9.64], [1.65, 4.94, 11.3], [6.55, 3.34, 12.92], [1.66, 4.95, 14.62], [6.24, 3.67, 16.33], [6.58, 6.58, 6.51], [4.94, 1.64, 7.98], [3.29, 0.0, 9.64], [4.94, 1.65, 11.3], [3.34, 6.55, 12.93], [4.95, 1.65, 14.62], [3.69, 6.22, 16.34], [6.58, 3.29, 6.51], [4.94, 4.94, 7.98], [3.29, 3.29, 9.64], [4.94, 4.94, 11.3], [3.25, 3.25, 12.93], [4.96, 4.94, 14.51], [2.94, 2.92, 16.34], [0.63, 2.69, 29.33], [2.7, 0.61, 29.32], [3.92, 3.91, 29.33], [6.0, 5.98, 29.33], [4.96, 1.65, 28.09], [1.67, 4.94, 28.09], [3.91, 5.99, 26.81], [6.01, 3.89, 26.81], [0.62, 0.6, 26.81], [2.72, 2.7, 26.81], [1.67, 4.94, 25.47], [4.96, 1.65, 25.46], [0.63, 2.69, 24.13], [2.7, 0.6, 24.12], [3.92, 3.9, 24.13], [6.01, 5.98, 24.13], [4.96, 1.65, 22.8], [1.67, 4.94, 22.79], [3.93, 5.97, 21.49], [5.99, 3.91, 21.5], [0.64, 0.61, 21.49], [2.7, 2.68, 21.49], [1.67, 4.94, 20.19], [4.96, 1.65, 20.19], [0.64, 2.68, 18.85], [2.7, 0.62, 18.85], [3.93, 3.91, 18.85], [5.99, 5.97, 18.85], [4.96, 1.65, 17.49], [1.67, 4.94, 17.48]], "relaxed_positions_A": [[3.29, 6.58, 6.51], [1.65, 1.64, 7.98], [0.0, 0.0, 9.64], [1.65, 1.65, 11.3], [0.03, 0.03, 12.92], [1.65, 1.65, 14.5], [0.38, 0.37, 16.32], [3.29, 3.29, 6.51], [1.65, 4.94, 7.98], [0.0, 3.29, 9.64], [1.65, 4.94, 11.3], [6.56, 3.32, 12.92], [1.66, 4.94, 14.62], [6.23, 3.67, 16.32], [6.58, 6.58, 6.51], [4.94, 1.64, 7.98], [3.29, 0.0, 9.64], [4.94, 1.65, 11.3], [3.33, 6.56, 12.92], [4.95, 1.65, 14.62], [3.68, 6.21, 16.32], [6.58, 3.29, 6.51], [4.94, 4.94, 7.98], [3.29, 3.29, 9.64], [4.94, 4.94, 11.3], [3.27, 3.26, 12.92], [4.95, 4.94, 14.5], [2.93, 2.92, 16.32], [0.62, 2.69, 29.34], [2.69, 0.61, 29.34], [3.92, 3.91, 29.34], [5.99, 5.98, 29.34], [4.95, 1.65, 28.11], [1.66, 4.94, 28.1], [3.9, 6.0, 26.82], [6.0, 3.89, 26.82], [0.61, 0.6, 26.82], [2.71, 2.7, 26.82], [1.66, 4.94, 25.48], [4.95, 1.65, 25.47], [0.63, 2.69, 24.14], [2.69, 0.6, 24.14], [3.91, 3.91, 24.14], [6.0, 5.98, 24.14], [4.96, 1.65, 22.82], [1.66, 4.94, 22.81], [3.92, 5.98, 21.51], [5.99, 3.91, 21.51], [0.63, 0.62, 21.51], [2.69, 2.68, 21.51], [1.66, 4.94, 20.19], [4.95, 1.65, 20.19], [0.62, 2.69, 18.83], [2.7, 0.61, 18.83], [3.92, 3.91, 18.83], [5.99, 5.98, 18.83], [4.95, 1.65, 17.44], [1.66, 4.94, 17.44]], "largest_force_eV_per_A": 0.036}, "run_times": ["structure search with the learned potential PET-MAD and D3 (58 atoms): 129 s on 16 vCPUs (AMD EPYC).", "r²SCAN+rVV10 relaxation of a slab in our DFT code (58 atoms): 1,212 s on 16 vCPUs (Intel Xeon).", "r²SCAN+rVV10 single point of a slab in our DFT code (58 atoms): 343 s on 16 vCPUs (AMD EPYC).", "r²SCAN+rVV10 relaxation of a slab in our DFT code, 6 runs (28 to 58 atoms): 41 to 483 s each on 16 vCPUs (AMD EPYC, Intel Xeon).", "r²SCAN+rVV10 single point of a slab in our DFT code, 6 runs (28 to 58 atoms): 24 to 104 s each on 16 vCPUs (AMD EPYC, Intel Xeon)."]}